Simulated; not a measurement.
{"material": "ScPd on AlGaN₂(000-1)", "family": "contacts to nitride semiconductors", "design": {"semiconductor": "AlGaN2", "face": "(000-1)", "contact": "ScPd"}, "name": "ScPd on AlGaN₂(000-1)", "semiconductor": "AlGaN2", "semiconductor_face": "(000-1)", "contact": "ScPd", "contact_structure": "relaxed from COD 1523179", "contact_space_group": "Pm-3m", "spin": "none, so any magnetic order is left out", "terminating_element": null, "segregated_element": null, "method": "Periodic cells of alternating semiconductor and contact, each with two interfaces and its own orientation of the contact, which takes the strain. The learned potential PET-MAD chose each cell's endings and arrangement. Our DFT code then relaxed all but the semiconductor's middle in r²SCAN (PAW, 480 eV). A barrier joins r²SCAN's Fermi level to the bulk's HSE06 band edges through the electrostatic potential in that middle, with spin–orbit coupling in the valence edge. It is the named face's, and the interface energy is the mean of that face's and the opposite one's. The interface energy is against the bulk semiconductor and the strained contact, whose strain energy is the learned potential's, at the chemical potentials given, which are in the middle of any range that is left free, and against the pure element for any added atoms. That with no reservoir has each cell at the potentials that favour it least, of those that the two crystals allow with the difference between the two mixed elements held as given. A relaxation has settled once its forces are under 0.12 eV/Å and the next step promises under 0.03 eV, or once they are under 0.35 eV/Å and two steps have gained under 0.03 eV.", "check_against_measurements": {"summary": "This method failed its comparison with measurements on such contacts. Against published electron barriers of 13 contacts on GaN and AlN, it was 1.16 eV off (root mean square), though studies of n-type and p-type layers differ by more than that among themselves. Within one study, the difference between two contacts was 1.00 eV off, which is worse than the 0.42 eV of predicting none. AlGaN₂, BN, most compounds and interface energies are unchecked. That comparison came before the search was made to favour stoichiometric faces, and a rerun of most of its cases was still worse than predicting none. The calculated gaps of GaN and AlN are 3.15 and 5.61 eV, against a measured 3.43 (Liu et al., MRS Proceedings) and 6.02 (Physical Review B 82, 075208, 2010). So these values are this method's, and aren't known to be a real contact's.", "properties": {}}, "notes": ["across this face the ordered alloy is a stack of pure planes, and each face is tried with only three of its four endings, so which parent compound's layer the contact meets, and a surplus of up to a plane, needn't be a preference", "on this polar face the barrier is rough, as the potential's slope in the semiconductor's middle is followed in a straight line to the face", "every interface is clean and at 0 K; the search lets the outer 3 to 4 Å of each crystal mix, which for a reactive metal can take up most or all of the contact, as that may be only 11 Å thick", "the search is short and can miss the lowest arrangement, and the barriers have no image lowering or band bending", "the k-mesh is shifted to leave out the zone's centre, so states at a band's very edge aren't sampled; a negative barrier means that the Fermi level lies in the band, and its size is rough", "VASP supplied the band edges' small steps from the k-mesh to the true extrema, and the spin–orbit shift", "the two mixed elements' chemical potentials differ as the energies of formation of AlN and GaN do, or as nearly as the contact allows", "in choosing the cells, any more or less N than a stoichiometric face has was priced at whichever end of the semiconductor's range of chemical potentials favours it least", "AlGaN₂ is an ordered crystal, which stands for the alloy with equal parts", "the search could add or remove outer atoms, so the element that meets the contact needn't be the one that usually ends this face"], "caution": "Some of these results are doubtful; see the notes after them.", "electron_barrier_eV": 1.6, "hole_barrier_eV": 2.58, "hse06_band_gap_eV": 4.18, "interface_energy_J_per_m2": 0.4, "interface_energy_with_no_reservoir_J_per_m2": 1.21, "values_are": "means over the cells", "cells_without_a_result": 0, "barrier_standard_error_eV": 0.27, "barrier_standard_error_is": "from the 0.27 eV by which such a contact's cells usually scatter", "chemical_potentials_against_the_elements_eV": {"Al": -2.6, "Ga": -0.65, "N": -0.65, "Sc": -0.93, "Pd": -0.93}, "cells": [{"contact_face": "(111)", "contact_strains_percent": [3.2, 3.2], "area_angstrom2": 60.0, "formula": "Al31Ga28N64Pd18Sc21", "electron_barrier_eV": 1.6, "hole_barrier_eV": 2.58, "interface_energy_J_per_m2": 0.4, "rough_electron_barrier_at_the_opposite_face_eV": 0.89, "k_mesh": [4, 4, 1], "largest_force_eV_per_angstrom": 0.094, "relaxation_settled": true, "thickest_mixed_layer_angstrom": 2.8, "contact_atoms": 39, "contact_atoms_over_3.6_angstrom_from_the_semiconductors": 17, "structure_from_the_learned_potential": {"lattice_angstrom": [[6.291, 5.448, 0.0], [-7.864, 2.724, 0.0], [0.446, -2.208, 34.345]], "species": ["Pd", "Pd", "Pd", "Sc", "N", "Pd", "Sc", "Pd", "Pd", "Sc", "Al", "Sc", "Sc", "N", "N", "Al", "N", "Sc", "Al", "N", "N", "N", "Al", "Al", "N", "Ga", "N", "Ga", "Ga", "N", "Ga", "N", "N", "Ga", "N", "N", "N", "Ga", "Ga", "Al", "Al", "Al", "Al", "Al", "Al", "Al", "N", "N", "N", "N", "N", "N", "N", "Ga", "Ga", "Ga", "Ga", "Ga", "Ga", "Ga", "N", "N", "N", "N", "N", "N", "N", "Al", "Al", "Al", "Al", "Al", "Al", "Al", "N", "N", "N", "N", "N", "N", "N", "Ga", "Ga", "Ga", "Ga", "Ga", "Ga", "Ga", "N", "N", "N", "N", "N", "N", "N", "Al", "Al", "Al", "Al", "Al", "Al", "Al", "N", "N", "N", "N", "N", "N", "N", "Ga", "Ga", "Ga", "Ga", "Ga", "Ga", "Ga", "N", "N", "N", "N", "N", "N", "N", "Al", "Al", "Al", "Al", "Al", "Sc", "N", "N", "Sc", "N", "N", "N", "N", "N", "Sc", "Sc", "Pd", "Pd", "Pd", "Sc", "Sc", "Pd", "Pd", "Pd", "Sc", "Sc", "Sc", "Pd", "Pd", "Pd", "Sc", "Sc", "Sc", "Pd", "Pd", "Pd", "Sc", "Sc", "Sc"], "cartesian_positions_angstrom": [[-0.379, 7.098, -15.056], [2.423, 3.371, -14.96], [-1.663, 2.566, -14.526], [2.143, 6.326, -13.799], [-5.13, 2.652, -13.397], [-3.368, 4.208, -13.051], [1.137, 1.335, -13.185], [0.779, 4.264, -12.758], [4.803, 5.762, -12.909], [-1.484, 5.942, -13.088], [3.41, 3.666, -12.846], [-4.745, 2.774, -11.072], [-1.48, 2.772, -10.893], [-6.527, 3.806, -10.978], [-1.576, 6.34, -10.099], [0.047, 5.403, -10.524], [3.151, 3.469, -9.866], [3.134, 5.431, -10.564], [-1.708, 8.151, -10.689], [-3.128, 3.604, -9.939], [1.453, 6.454, -9.933], [-1.484, 0.93, -9.872], [1.545, 2.882, -10.596], [-3.172, 5.349, -10.549], [0.062, 3.672, -9.815], [-3.128, 3.612, -8.005], [-1.591, 8.143, -7.301], [1.555, 6.373, -7.987], [-1.569, 0.937, -7.951], [-3.124, 5.435, -7.313], [-0.019, 3.635, -7.903], [1.572, 2.747, -7.25], [3.136, 5.452, -7.328], [3.158, 3.613, -7.925], [-1.581, 2.724, -7.258], [-4.683, 2.717, -7.269], [-0.007, 5.469, -7.298], [-1.57, 6.341, -8.011], [-6.283, 3.629, -7.507], [-4.678, 2.704, -5.345], [-3.135, 5.439, -5.396], [-1.573, 2.726, -5.37], [-0.005, 5.459, -5.389], [-0.035, -0.026, -5.354], [1.574, 2.76, -5.332], [3.142, 5.449, -5.403], [-6.294, 3.625, -4.876], [3.159, 3.636, -4.83], [-3.141, 3.635, -4.811], [-1.578, 6.348, -4.819], [-1.582, 0.905, -4.826], [-0.004, 3.642, -4.817], [1.574, 6.347, -4.822], [-6.291, 3.632, -2.846], [3.145, 3.632, -2.846], [-3.145, 3.632, -2.846], [-1.573, 6.356, -2.846], [-1.573, 0.908, -2.846], [0.0, 3.632, -2.846], [1.573, 6.356, -2.846], [-4.718, 2.724, -2.178], [-3.145, 5.448, -2.178], [-1.573, 2.724, -2.178], [0.0, 5.448, -2.178], [0.0, 0.0, -2.178], [1.573, 2.724, -2.178], [3.145, 5.448, -2.178], [-4.718, 2.724, -0.286], [-3.145, 5.448, -0.286], [-1.573, 2.724, -0.286], [0.0, 5.448, -0.286], [0.0, 0.0, -0.286], [1.573, 2.724, -0.286], [3.145, 5.448, -0.286], [-6.291, 3.632, 0.286], [3.145, 3.632, 0.286], [-3.145, 3.632, 0.286], [-1.573, 6.356, 0.286], [-1.573, 0.908, 0.286], [0.0, 3.632, 0.286], [1.573, 6.356, 0.286], [-6.291, 3.632, 2.252], [3.145, 3.632, 2.252], [-3.145, 3.632, 2.252], [-1.573, 6.356, 2.252], [-1.573, 0.908, 2.252], [0.0, 3.632, 2.252], [1.573, 6.356, 2.252], [-4.718, 2.724, 2.919], [-3.145, 5.448, 2.919], [-1.573, 2.724, 2.919], [0.0, 5.448, 2.919], [0.0, 0.0, 2.919], [1.573, 2.724, 2.919], [3.145, 5.448, 2.919], [-4.72, 2.719, 4.804], [-3.139, 5.453, 4.806], [-1.57, 2.723, 4.804], [0.003, 5.45, 4.805], [0.001, -0.004, 4.801], [1.571, 2.727, 4.803], [3.145, 5.45, 4.798], [-6.294, 3.632, 5.39], [3.145, 3.638, 5.388], [-3.15, 3.632, 5.373], [-1.565, 6.359, 5.409], [-1.573, 0.9, 5.394], [-0.001, 3.637, 5.392], [1.576, 6.349, 5.41], [-3.148, 3.622, 7.306], [-6.299, 3.634, 7.33], [3.146, 3.649, 7.324], [-1.57, 0.904, 7.335], [-0.023, 3.659, 7.339], [-1.54, 6.361, 7.366], [1.566, 6.326, 7.365], [-3.147, 5.447, 7.972], [-4.721, 2.712, 7.992], [1.564, 2.741, 7.99], [-0.001, 0.017, 8.059], [-1.583, 2.72, 7.987], [3.163, 5.447, 8.082], [0.005, 5.442, 8.1], [-3.144, 5.467, 9.809], [1.525, 2.717, 9.829], [-4.735, 2.698, 9.843], [-7.823, 2.752, 9.942], [3.177, 5.424, 9.966], [-1.694, 2.666, 10.072], [-6.24, 3.662, 10.489], [3.149, 3.58, 10.543], [0.013, 5.451, 10.276], [-3.367, 3.774, 10.588], [-1.753, 6.44, 10.595], [1.803, 6.483, 10.694], [-1.543, 0.7, 10.82], [0.081, 3.416, 10.809], [-4.815, 4.516, 11.915], [4.927, 4.464, 12.171], [1.882, 4.242, 12.368], [-2.304, 3.993, 13.041], [-6.596, 2.52, 12.817], [-3.908, 1.411, 12.803], [-0.12, 2.306, 12.708], [-0.018, 5.097, 14.121], [-1.505, 0.469, 14.489], [-4.686, 3.755, 14.443], [-6.879, 2.135, 15.264], [-2.08, 2.964, 15.388], [2.643, 3.948, 14.855], [-4.151, 1.127, 16.016], [0.617, 2.157, 15.88], [-2.667, 5.75, 15.807], [-1.648, 0.186, 17.15], [-4.678, 3.967, 16.916], [0.028, 4.835, 16.73], [-6.799, 2.052, 18.018], [-2.149, 2.956, 18.347], [2.541, 3.91, 17.712], [-4.164, 1.216, 18.896], [0.458, 2.114, 18.677], [-2.576, 5.689, 18.787]]}, "structure_relaxed_in_r2scan": {"lattice_angstrom": [[6.291, 5.448, 0.0], [-7.864, 2.724, 0.0], [0.413, -2.21, 34.298]], "species": ["Pd", "Pd", "Pd", "Sc", "N", "Pd", "Sc", "Pd", "Pd", "Sc", "Al", "Sc", "Sc", "N", "N", "Al", "N", "Sc", "Al", "N", "N", "N", "Al", "Al", "N", "Ga", "N", "Ga", "Ga", "N", "Ga", "N", "N", "Ga", "N", "N", "N", "Ga", "Ga", "Al", "Al", "Al", "Al", "Al", "Al", "Al", "N", "N", "N", "N", "N", "N", "N", "Ga", "Ga", "Ga", "Ga", "Ga", "Ga", "Ga", "N", "N", "N", "N", "N", "N", "N", "Al", "Al", "Al", "Al", "Al", "Al", "Al", "N", "N", "N", "N", "N", "N", "N", "Ga", "Ga", "Ga", "Ga", "Ga", "Ga", "Ga", "N", "N", "N", "N", "N", "N", "N", "Al", "Al", "Al", "Al", "Al", "Al", "Al", "N", "N", "N", "N", "N", "N", "N", "Ga", "Ga", "Ga", "Ga", "Ga", "Ga", "Ga", "N", "N", "N", "N", "N", "N", "N", "Al", "Al", "Al", "Al", "Al", "Sc", "N", "N", "Sc", "N", "N", "N", "N", "N", "Sc", "Sc", "Pd", "Pd", "Pd", "Sc", "Sc", "Pd", "Pd", "Pd", "Sc", "Sc", "Sc", "Pd", "Pd", "Pd", "Sc", "Sc", "Sc", "Pd", "Pd", "Pd", "Sc", "Sc", "Sc"], "cartesian_positions_angstrom": [[-0.384, 7.136, -15.015], [2.342, 3.274, -14.925], [-1.56, 2.634, -14.36], [2.136, 6.354, -13.745], [-5.109, 2.688, -13.397], [-3.373, 4.204, -12.972], [1.17, 1.323, -13.134], [0.772, 4.262, -12.736], [4.818, 5.773, -12.856], [-1.532, 5.983, -13.093], [3.394, 3.683, -12.867], [-4.722, 2.774, -11.043], [-1.501, 2.775, -10.874], [-6.502, 3.786, -10.859], [-1.585, 6.341, -10.058], [0.043, 5.421, -10.548], [3.152, 3.479, -9.851], [3.114, 5.429, -10.587], [-1.716, 8.142, -10.695], [-3.127, 3.617, -9.893], [1.452, 6.45, -9.904], [-1.501, 0.923, -9.867], [1.552, 2.89, -10.603], [-3.181, 5.351, -10.554], [0.058, 3.687, -9.823], [-3.126, 3.619, -7.995], [-1.582, 8.146, -7.304], [1.553, 6.371, -7.992], [-1.575, 0.935, -7.97], [-3.121, 5.443, -7.291], [-0.021, 3.638, -7.93], [1.569, 2.736, -7.255], [3.135, 5.452, -7.304], [3.162, 3.615, -7.939], [-1.576, 2.722, -7.249], [-4.7, 2.726, -7.267], [-0.011, 5.467, -7.284], [-1.571, 6.337, -8.037], [-6.287, 3.633, -7.657], [-4.697, 2.716, -5.362], [-3.135, 5.444, -5.4], [-1.574, 2.724, -5.378], [-0.006, 5.458, -5.396], [-0.02, -0.02, -5.375], [1.572, 2.744, -5.351], [3.142, 5.45, -5.406], [-6.296, 3.628, -4.83], [3.153, 3.634, -4.814], [-3.143, 3.635, -4.8], [-1.575, 6.354, -4.804], [-1.575, 0.903, -4.812], [-0.002, 3.641, -4.804], [1.573, 6.353, -4.81], [-6.291, 3.632, -2.846], [3.145, 3.632, -2.846], [-3.145, 3.632, -2.846], [-1.573, 6.356, -2.846], [-1.573, 0.908, -2.846], [0.0, 3.632, -2.846], [1.573, 6.356, -2.846], [-4.718, 2.724, -2.178], [-3.145, 5.448, -2.178], [-1.573, 2.724, -2.178], [0.0, 5.448, -2.178], [0.0, 0.0, -2.178], [1.573, 2.724, -2.178], [3.145, 5.448, -2.178], [-4.718, 2.724, -0.286], [-3.145, 5.448, -0.286], [-1.573, 2.724, -0.286], [0.0, 5.448, -0.286], [0.0, 0.0, -0.286], [1.573, 2.724, -0.286], [3.145, 5.448, -0.286], [-6.291, 3.632, 0.286], [3.145, 3.632, 0.286], [-3.145, 3.632, 0.286], [-1.573, 6.356, 0.286], [-1.573, 0.908, 0.286], [0.0, 3.632, 0.286], [1.573, 6.356, 0.286], [-6.291, 3.632, 2.252], [3.145, 3.632, 2.252], [-3.145, 3.632, 2.252], [-1.573, 6.356, 2.252], [-1.573, 0.908, 2.252], [0.0, 3.632, 2.252], [1.573, 6.356, 2.252], [-4.718, 2.724, 2.919], [-3.145, 5.448, 2.919], [-1.573, 2.724, 2.919], [0.0, 5.448, 2.919], [0.0, 0.0, 2.919], [1.573, 2.724, 2.919], [3.145, 5.448, 2.919], [-4.717, 2.718, 4.816], [-3.14, 5.45, 4.82], [-1.571, 2.722, 4.817], [0.002, 5.446, 4.815], [-0.0, -0.004, 4.814], [1.566, 2.728, 4.814], [3.144, 5.45, 4.811], [-6.291, 3.633, 5.372], [3.142, 3.636, 5.372], [-3.145, 3.629, 5.369], [-1.561, 6.357, 5.392], [-1.573, 0.903, 5.386], [-0.004, 3.636, 5.392], [1.573, 6.347, 5.393], [-3.136, 3.616, 7.328], [-6.292, 3.632, 7.326], [3.139, 3.648, 7.323], [-1.57, 0.908, 7.353], [-0.029, 3.656, 7.373], [-1.528, 6.354, 7.369], [1.558, 6.317, 7.368], [-3.144, 5.454, 7.927], [-4.719, 2.705, 7.959], [1.564, 2.732, 7.975], [0.01, 0.011, 8.014], [-1.582, 2.714, 8.016], [3.155, 5.443, 8.044], [0.008, 5.44, 8.109], [-3.15, 5.492, 9.777], [1.525, 2.696, 9.835], [-4.718, 2.694, 9.827], [-7.801, 2.741, 9.906], [3.175, 5.417, 9.945], [-1.698, 2.65, 10.16], [-6.224, 3.632, 10.442], [3.132, 3.58, 10.476], [0.022, 5.455, 10.386], [-3.366, 3.805, 10.493], [-1.752, 6.432, 10.547], [1.832, 6.497, 10.686], [-1.529, 0.656, 10.702], [0.099, 3.406, 10.807], [-4.753, 4.517, 11.889], [5.001, 4.553, 12.154], [2.003, 4.249, 12.367], [-2.309, 4.0, 13.148], [-6.629, 2.779, 12.792], [-4.011, 1.432, 12.878], [-0.048, 2.536, 12.855], [0.081, 5.155, 14.127], [-1.521, 0.586, 14.486], [-4.687, 3.844, 14.465], [-6.9, 2.194, 15.23], [-2.152, 2.999, 15.494], [2.675, 4.014, 14.886], [-4.191, 1.173, 16.012], [0.608, 2.217, 15.873], [-2.662, 5.802, 15.897], [-1.644, 0.224, 17.184], [-4.729, 4.035, 16.945], [-0.012, 4.879, 16.73], [-6.87, 2.06, 17.971], [-2.202, 3.002, 18.501], [2.524, 3.968, 17.709], [-4.197, 1.216, 18.861], [0.408, 2.168, 18.659], [-2.628, 5.732, 18.819]]}}], "notes_on_the_results": {"notes": ["in cell 1 one or more of the contact's atoms have at least four N neighbours, as in their nitride, which the mixed layer's thickness can miss; the barrier is that of this reacted interface", "in cell 1 the two interfaces together hold much more N than the semiconductor's formula gives, as the search could add and remove atoms; a real contact with less N to draw on could have another barrier", "in its cell the two crystals have mixed, so the interface isn't abrupt: the barrier there is that of the mixed layer found, and not of the contact's own crystal and face, and the interface energy includes the heat of that reaction, as far as this thin cell and short search let it go", "the search could add or remove atoms at the chemical potentials given, as if from a reservoir, and the interface energy includes what that gained; had the two crystals been their only source, with pure elements left over or the alloy's proportions shifted, the same cells would give 1.21 J/m², or less if those elements reacted in turn"]}, "run_times": ["structure search with the learned potential PET-MAD, 3 runs (162 to 172 atoms): 644 to 832 s each on 16 vCPUs (AMD EPYC).", "r²SCAN relaxation in our DFT code (162 atoms): 380 s on 16 vCPUs (AMD EPYC).", "r²SCAN single point in our DFT code (162 atoms): 515 s on 16 vCPUs (AMD EPYC)."]}